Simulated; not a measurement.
{"formula": "Bi4FeS7", "space_group": "C2/m", "property": "lattice thermal conductivity", "of": {"temperature_K": 600}, "method": {"name": "the phonons' Boltzmann equation by relaxation times, with three-phonon and isotope scattering but none by spins, and wave-like tunnelling between branches, on forces from r²SCAN", "program": "The DFT code and phono3py 4.13, with our own scripts for the force constants", "known_error": "In our tests near 300 K, some in PBEsol, crystals that were too anharmonic for this method or had imaginary modes came out at 0.3 to 4 times the measured value."}, "notes": ["The forces are those of the antiferromagnetic state that was calculated, at 0 K. Heat that the spins carry is left out, and so is their scattering of phonons. That scattering would lower the lattice's part, above all where the spins are disordered. In our test at 300 K, MnF₂, MnO and MnTe, and NiO and Fe₂O₃ with a U, came out at 0.7 to 1.4 times their measured conductivities, but Cr₂O₃ at 3.4 times.", "An element's sites are numbered in the order in which the structure lists them.", "Wavevectors q are in the reciprocal axes of the conventional cell.", "The vibrations are calculated without spin–orbit coupling, which can shift them with such heavy atoms.", "The remaining notes are on the crystal's structure and ground state.", "r²SCAN's large moments can open a gap in a chalcogenide or pnictide of Fe, Co or Ni that is really a metal, as FeSe is, though a real gap may also be over twice as wide.", "r²SCAN can choose the wrong magnetic order, or give one to a crystal that really has none."], "caution": "Some of these results are doubtful; see the notes after them.", "values": {"conductivity_W_per_m_K": null}, "structure": {"cell": {"a": 12.75, "b": 3.985, "c": 11.936, "beta": 104.33}, "sites": [["Bi", "4i", 0.1202, 0, 0.4233], ["Bi", "4i", 0.3175, 0, 0.1563], ["Fe", "2a", 0, 0, 0], ["S", "2d", 0, 0.5, 0.5], ["S", "4i", 0.0306, 0, 0.8103], ["S", "4i", 0.2535, 0, 0.6395], ["S", "4i", 0.3534, 0, 0.9505]], "relaxed_in": "r²SCAN", "starting_structure": "a measured one from the Crystallography Open Database"}, "ground_state": {"method": "r²SCAN", "program": "dft", "energy_above_hull_meV_per_atom": 31, "magnetic_order": "antiferromagnetic"}, "notes_on_the_results": {"notes": ["The conductivity isn't settled, since the fitted force constants give imaginary phonons, among them one of 14i cm⁻¹ at the zone-boundary point q = (1, 0, 0) (in the Brillouin zone of C2/m), with 62% of its kinetic energy on S (52% on S1) and 31% on Bi (21% on Bi1), so the crystal may be unstable at 0 K in this method, though the error from the fit or the k-points can be as large in a soft mode.", "With the imaginary modes simply left out, phono3py gives 0.53 W/(m K) at 600 K, as a mean over directions, with principal values from 0.37 to 0.69. That is by relaxation times and tunnelling, and without four-phonon scattering. It may be far off, and counts as no value. In our test in DFT, five real crystals with modes of up to 110i cm⁻¹ came out at 0.3 to 1.9 times their measured conductivities.", "Its harmonic spectrum, by frozen waves, leaves it unsettled whether any mode is imaginary. The lowest came out at 10i cm⁻¹ at the zone-boundary point q = (1, 0, 0)."]}, "run_times": {"this_property": ["Drawing of randomly displaced supercells: 2 s on 4 vCPUs (AMD EPYC).", "r²SCAN single point, 62 runs (spin-polarised): from 91 s (72 atoms, 4 k-points) to 14 min (120 atoms, 2×2×2 k-mesh) on 16 vCPUs (AMD EPYC), summing to 4.5 h.", "PBEsol+U single point, 4 runs (24 atoms, spin-polarised): from 16 s (15 k-points, light settings) to 64 s (20 k-points) on 4 vCPUs (AMD EPYC), summing to 2.7 min.", "PBEsol+U single point (24 atoms, 90 k-points, spin-polarised): 18 s on 16 vCPUs (AMD EPYC).", "PBEsol+U search for the lowest filling of the orbitals, 2 runs (24 atoms, 10 k-points, spin-polarised, light settings): 70 s to 3.5 min each on 4 vCPUs (AMD EPYC).", "PBEsol+U relaxation (24 atoms, 20 k-points, spin-polarised, 6 steps): 26 s on 16 vCPUs (AMD EPYC).", "PBEsol+U single point with band energies, 3 runs (24 atoms, 90 k-points, spin-polarised): from 28 s (bands at 41 k-points) to 43 s (bands at 63 k-points) on 16 vCPUs (AMD EPYC), summing to 1.7 min.", "PBEsol+U DFPT permittivity and Born charges with their ground state (24 atoms, 60 k-points, spin-polarised): 51 min on 32 vCPUs (Intel Xeon).", "phono3py, harmonic phonons, after a fit of force constants to given forces (12 atoms, 750 q-points): 68 s on 16 vCPUs (Intel Xeon).", "phono3py, phonon Boltzmann transport by relaxation times with three-phonon scattering, after a fit of force constants to given forces (12 atoms, 750 q-points): 4.6 min on 16 vCPUs (Intel Xeon).", "Together these used 103 vCPU-hours."]}}